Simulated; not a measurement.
{"formula": "LaY9Sc2", "space_group": "P4/mmm", "property": "relaxed structure and formation energy", "method": {"name": "r²SCAN", "program": "dft", "known_error": "On alloys and other crystals with few anions or none in our tests, it missed measured formation enthalpies by 0.05 eV per atom and volumes by 1.5% on average. Its competing phases and elements may have used any of our builds. Put on one zero, their energies agreed within 0.13 meV per atom in nine of ten, but about one magnetic run in fifty ended in another state."}, "notes": ["A learned potential took the relaxation's first steps, and DFT finished it. No distortion of lower symmetry was looked for, except any that an order of spins or orbitals brings, so the crystal may be unstable against one.", "The hull is built from a list of measured and predicted phases of these elements, in the same method. Most of those were relaxed by a learned potential and then loosely by DFT, which in a few left the potential's cell as it was.", "In our tests the cohesive energies of 22 transition metals missed by 0.4 eV per atom on average, and a compound carries its elements' errors in proportion.", "The states at the Fermi level are averaged over about 0.1 eV.", "A label such as Y1 counts that element's sites, in the structure's order.", "The formation energy is relative to double hcp La, hcp Y (ferromagnetic in r²SCAN, unlike the real metal; the moments lower that metal by about 40 meV per Y atom) and hcp Sc (ferromagnetic in r²SCAN, unlike the real metal; the moments lower that metal by about 40 meV per Sc atom).", "Our list of phases has no other structure of this formula, so none was compared."], "caution": "Some of these results are doubtful; see the notes after them.", "structure": {"cell": {"a": 5.059, "c": 15.195}, "sites": [["La", "1a", 0, 0, 0], ["Y", "1c", 0.5, 0.5, 0], ["Y", "2e", 0, 0.5, 0.5], ["Y", "2h", 0.5, 0.5, 0.3391], ["Y", "4i", 0, 0.5, 0.1769], ["Sc", "2g", 0, 0, 0.3367]], "relaxed_in": "r²SCAN", "before_relaxation": {"source": "a calculated one from the Alexandria database", "space_group": "P4/mmm", "cell": {"a": 5.004, "c": 15.038}, "sites": [["La", "1a", 0, 0, 0], ["Y", "1c", 0.5, 0.5, 0], ["Y", "2e", 0, 0.5, 0.5], ["Y", "2h", 0.5, 0.5, 0.3389], ["Y", "4i", 0, 0.5, 0.1751], ["Sc", "2g", 0, 0, 0.3367]]}}, "values": {"formation_energy_eV_per_atom": 0.076, "energy_above_hull_meV_per_atom": 76, "cohesive_energy_eV_per_atom": 4.01, "band_gap_eV": 0.0, "states_at_fermi_level_per_eV_per_atom": 1.18, "unenhanced_sommerfeld_coefficient_mJ_per_K2_per_mol_of_atoms": 2.78, "density_g_per_cm3": 4.39, "volume_Å3_per_atom": 32.4, "magnetic_order": "antiferromagnetic", "kind_of_order_is_decided_in_this_method": true, "net_moment_μB_per_formula_unit": 0.0, "dimensions_of_bonding": 3, "is_polar": false, "nearest_neighbours_Å": {"Y–Sc": 3.51, "Y–Y": 3.52, "La–Y": 3.58}, "neighbours": {"La": "12 Y (4 at 3.58 and 8 at 3.69 Å) [cuboctahedron]", "Y1": "4 La at 3.58 Å and 8 Y at 3.69 Å [cuboctahedron]", "Y2": "8 Y (4 at 3.52 and 4 at 3.58 Å) and 4 Sc at 3.54 Å [cuboctahedron]", "Y3": "8 Y (4 at 3.52 and 4 at 3.53 Å) and 4 Sc at 3.58 Å [cuboctahedron]", "Y4": "2 Sc at 3.51 Å, 8 Y (2 at 3.53, 4 at 3.58 and 2 at 3.69 Å) and 2 La at 3.69 Å [cuboctahedron]", "Sc": "12 Y (4 at 3.51, 4 at 3.54 and 4 at 3.58 Å) [cuboctahedron]"}, "lowest_mixture_of_other_formulas": [{"formula": "Y", "share_of_atoms": 0.75}, {"formula": "Sc", "share_of_atoms": 0.167}, {"formula": "La", "share_of_atoms": 0.083}], "energy_above_that_mixture_meV_per_atom": 76}, "notes_on_the_results": {"notes": ["DFT often gives a metal weak moments that the real one lacks, so this one's may not be real.", "In its magnetic order, a distortion shifts atoms by up to 0.02 Å, which is averaged out in the structure that is given."]}, "run_times": {"relaxation_and_ground_state": ["The learned potential PET-MAD, first guess at the structure, which DFT may not use (12 atoms): 9 s on 4 vCPUs (Intel Xeon).", "r²SCAN single point, 16 runs (12 atoms): from 15 s (128 k-points, light settings) to 64 s (128 k-points, spin-polarised, light settings) on 4 vCPUs (AMD EPYC), summing to 11 min.", "r²SCAN single point, 12 runs (spin-polarised): from 20 s (12 atoms, 128 k-points, light settings) to 2.5 min (24 atoms, 64 k-points, light settings) on 16 vCPUs (AMD EPYC), summing to 14 min.", "r²SCAN relaxation, 5 runs (spin-polarised): from 40 s (12 atoms, 128 k-points, 6 steps) to 5.2 min (24 atoms, 75 k-points, 6 steps) on 16 vCPUs (AMD EPYC), summing to 14 min.", "r²SCAN single point, 3 runs (spin-polarised, light settings): from 67 s (12 atoms, 128 k-points) to 2.6 min (24 atoms, 64 k-points) on 16 vCPUs (AMD EPYC), summing to 5.2 min.", "r²SCAN single point with band energies (24 atoms, 128 k-points, bands at 94 k-points, spin-polarised): 5.4 min on 16 vCPUs (AMD EPYC).", "Together these used 11 vCPU-hours."]}}